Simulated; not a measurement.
{"formula": "Dy2O3", "space_group": "Ia-3", "property": "point defect", "of": {"defect": "Si on O's site"}, "method": {"name": "DD-RSH-CAM supercell at one k-point, with the atoms relaxed from where r²SCAN left them after a search in PBEsol, and corrected for its size, with r²SCAN's changes of energy in a larger supercell of 160 atoms", "program": "VASP 6.6.1, with our DFT code for the band gap and the permittivities, and pydefect 0.10.1 for the correction", "known_error": "This sort of defect wasn't checked systematically, but donors' levels deeper than 0.1 eV were 0.4 eV from measured ones on average, and anion vacancies' 0.2 eV; those tests had no larger supercell and no relaxation in the hybrid. This method failed a later check on impurities of many sorts, though it would have passed without the cases in Ge. It missed 6 of 24 measured levels, and we allowed at most a fifth. With each missed one put at a band edge, it was off by 19% of the gap on average, and a guess of mid-gap by 28%. That leaves out 82 more, which it hadn't settled or hadn't been run for. Of the 17 in hosts other than Ge it missed 3, and was off by 14%, against that guess's 25%."}, "notes": ["In our tests on nine oxides of Zn, Cd or main-group metals, DD-RSH-CAM's gap was always wider than the measured one, by 0.7 eV on average. So this gap may be too wide, and levels may lie nearer one edge or both than is given.", "The remaining notes are on the crystal's structure and ground state.", "Dy is calculated as trivalent, with its 4f electrons held in the core, so their moment and levels are left out. Its PAW file is pslibrary's, regenerated with an added f projector that was set by agreement with VASP.", "The gap in r²SCAN is usually too narrow, but the 4f levels that are left out, above all Pr's and Tb's, can really lie inside a wide gap, and make the real one narrower still."], "caution": "Some of these results are doubtful; see the notes after them.", "values": {"host_band_gap_eV": 6.91, "stable_charges": null, "transition_levels": [{"charges": "+4/+3", "above_valence_band_eV": 4.42, "below_conduction_band_eV": 2.49}, {"charges": "+3/0", "above_valence_band_eV": null, "below_conduction_band_eV": null}, {"charges": "0/-2", "above_valence_band_eV": 5.84, "below_conduction_band_eV": 1.07}]}, "structure": {"cell": {"a": 10.598}, "sites": [["Dy", "8a", 0, 0, 0], ["Dy", "24d", 0.2825, 0, 0.25], ["O", "48e", 0.0986, 0.141, 0.6295]], "relaxed_in": "r²SCAN", "starting_structure": "a calculated one from the Materials Project"}, "ground_state": {"method": "r²SCAN", "program": "our DFT code", "energy_above_hull_meV_per_atom": 0, "magnetic_order_without_4f_moments": "none"}, "notes_on_the_results": {"notes": ["Charges from +4 to −2 were calculated, in a supercell of 80 atoms whose images lie 10.6 Å apart. There, at one mean-value k-point, away from Γ, VASP relaxed 58 defect structures with PBEsol, and then, with r²SCAN, the best at each charge that the defect held. A relaxation stops, often at its first step in the second functional, once it is predicted to gain under 4 meV more in the first or 8 meV in the second, and that gain is counted. One that runs out of steps may have up to 50 meV left. The size correction (after Kumagai and Oba) uses a static permittivity of 12.8.", "VASP then relaxed the perfect cell and seven of the defect's structures in DD-RSH-CAM, on the same lattice. The perfect cell's atoms moved by up to 0.02 Å, which gained 0.08 eV, and the defect's structures were given the same moves beforehand. The valence-band top is the perfect cell's highest level, moved by r²SCAN's step from its k-point to the true top. The gap of 6.91 eV is DD-RSH-CAM's by our DFT code on r²SCAN's structure, plus the 0.02 eV by which relaxing widened it at the cell's k-point. The 4f electrons of Dy are held in the core, so any band edge, level or trapping that they would bring is left out. DD-RSH-CAM's share of exact exchange falls from 100% at short range to 26% at long range, which is the inverse of the crystal's electronic permittivity, and is half way between at 0.4 Å.", "The study in r²SCAN has these doubts. The closed shell at a charge of +2 came out unstable beside a stable open one, from whose structure it wasn't started. So a lower form or spin of it may have been missed, and its energy and levels aren't settled. That charge may be the lowest in mid-gap, so the energy there isn't settled. The hybrid started only from its structures, so a level beside a charge of +2 isn't settled here either.", "With r²SCAN, VASP also relaxed the states that are stable or nearly so in a larger supercell, of 160 atoms whose images lie 15.0 Å apart, and corrected them likewise. That changed their energies by +0.22 eV at +4, +0.18 eV at +3, +0.10 eV at +2, −0.01 eV at +1, −0.04 eV at 0, −0.04 eV at −1 and −0.01 eV at −2. DD-RSH-CAM wasn't run in that cell, and its energies at those charges are given the same changes.", "As the Fermi level rises through the gap, the defect's charge seems to go from +4 to +3, then 0, then −2. (+4/+3) lies 4.42 eV above the valence-band top and 2.49 eV below the conduction-band bottom. (+3/0) isn't settled, and came out 4.79 eV above the valence-band top and 2.12 eV below the conduction-band bottom. It takes more than one electron at once (negative U), and there the charge +2 lies 0.30 eV higher and +1 lies 0.41 eV higher. (0/−2) lies 5.84 eV above the valence-band top and 1.07 eV below the conduction-band bottom. It takes more than one electron at once (negative U), and there the charge −1 lies 0.10 eV higher.", "Counting from the valence-band top, the study from r²SCAN's energies, in HSE06's gap of 5.5 eV, has (+4/+3) at 3.22 eV; (+3/0) at 3.54 eV; (0/−2) at 4.77 eV. That puts (+4/+3) 2.26 eV, (+3/0) 1.94 eV and (0/−2) 0.71 eV below HSE06's conduction-band bottom. Not all of that study's levels are settled.", "At a charge of −2, it has 4 Dy at 2.53 to 3.04 Å and 1 O at 2.68 Å, where O had 4 Dy at 2.26 to 2.31 Å, and lies 0.9 Å off the site. At a charge of 0, it has 1 O at 1.79 Å, where O had 4 Dy at 2.26 to 2.31 Å (of which 4 Dy are now 2.59 to 3.83 Å away), and lies 1.5 Å off the site. At a charge of +3, with one unpaired electron and 59% of the atoms' spin on two Dy, it has 3 O at 1.66 Å, where O had 4 Dy at 2.26 to 2.31 Å (of which 4 Dy are now 2.82 to 4.89 Å away), and lies 2.4 Å off the site, and one O atom has moved 0.9 Å off its site. At a charge of +4, it has 3 O at 1.66 Å, where O had 4 Dy at 2.26 to 2.31 Å (of which 4 Dy are now 2.81 to 4.86 Å away), and lies 2.3 Å off the site, and one O atom has moved 0.9 Å towards the defect's site.", "At a charge of +2 it can rearrange, but the best such structure that was found misses being stable by 0.30 eV where it comes nearest: it has 2 O at 1.72 Å, where O had 4 Dy at 2.26 to 2.31 Å (of which 4 Dy are now 2.73 to 4.08 Å away), and lies 1.7 Å off the site, and one O atom has moved 0.7 Å towards the defect's site.", "The defect's own relaxation in DD-RSH-CAM gained 0.15 eV at +4, 0.17 eV at +3, 0.13 eV at +2, 0.09 eV at +1, 0.08 eV at 0, 0.07 eV at −1 and 0.08 eV at −2.", "The following capture's numbers are only for information, and aren't settled, since one of its two states isn't counted as stable. At a charge of 0 the defect can capture a hole from the valence-band top, which frees 4.38 eV. The atoms then move, by 3.1 amu^½ Å in mass-weighted distance, and give 0.89 eV to phonons, so the emission peaks at 3.49 eV. Of that relaxation, 0.35 eV is the correction for the cell's size, mostly for the ions' polarisation beyond it. The motion and its forces are only those within the cell. By the forces that set off that motion, the phonons' mean energy is 56 meV, and so the Huang–Rhys factor is 16. That makes the band 0.53 eV wide at half its height in the cold, and 0.59 eV at 300 K. The two states' parabolas cross 3.4 eV up, which is the classical barrier to capture without light. Any error in DD-RSH-CAM's gap passes into these energies. This capture is at the level (+1/0), 4.38 eV above the valence-band top and 2.53 eV below the conduction-band bottom. That isn't among the levels above, since the state at a charge of +1 misses being stable by 0.41 eV where it comes nearest. In that state, with one unpaired electron and 37% of the atoms' spin on one Si, it has 1 O at 1.72 Å, where O had 4 Dy at 2.26 to 2.31 Å (of which 4 Dy are now 2.63 to 3.87 Å away), and lies 1.5 Å off the site.", "No charge more positive than +4 was calculated, though it may reach one, so a level may be missing. At a charge of +3 and +4 it has moved so far that it is really an interstitial beside a vacancy. Only the nearest neighbours are listed, so longer bonds may be left out.", "This defect has no settled list of stable charges in r²SCAN, HSE06 or DD-RSH-CAM, so the functionals aren't compared on those, or on whether it has donor or acceptor levels. Of the levels that can be compared, (+4/+3) differs most: r²SCAN, HSE06 and DD-RSH-CAM put it 59%, 60% and 64% of the way up their gaps, and differ by 5% of the gap. Levels that aren't settled in r²SCAN, HSE06 or DD-RSH-CAM are left out of this comparison, and the functionals may differ more on those. These results aren't independent: each hybrid starts from r²SCAN's structures and spins and tries no other charge, and r²SCAN takes HSE06's band edges.", "The remaining notes are on the crystal's structure and ground state.", "Only estimates put some other structures of this formula higher, so one may still be lower. They rest partly on a stored DFT result in VASP's r²SCAN+rVV10, shifted by a fit to the scale of our DFT code's r²SCAN, and partly on a structure that a learned potential relaxed, and DFT didn't."]}, "run_times": {"this_property": ["Our DFT code, r²SCAN DFPT permittivity and Born charges with their ground state (40 atoms, 3×3×3 k-mesh): 87 s on 16 vCPUs (AMD EPYC).", "Our DFT code, RPA@r²SCAN dielectric matrix at one q-point with its ground state (40 atoms, 1 k-point, 2,483 empty bands, 100 eV screening cutoff): 50 s on 16 vCPUs (AMD EPYC).", "Our DFT code, DD-RSH-CAM single point (40 atoms, 2×2×2 k-mesh): 90 s on 16 vCPUs (AMD EPYC).", "Our DFT code, DD-RSH-CAM's screened stand-in single point with band energies (40 atoms, 2×2×2 k-mesh, bands at 2 k-points): 3.1 min on 16 vCPUs (AMD EPYC).", "Our DFT code, r²SCAN single point (40 atoms, 3×3×3 k-mesh): 10 s on 4 vCPUs (AMD EPYC).", "Our DFT code, HSE06 single point with band energies (40 atoms, 2×2×2 k-mesh, bands at 2 k-points): 2.6 min on 16 vCPUs (AMD EPYC).", "Our DFT code, r²SCAN single point with band energies (40 atoms, 32 k-points, bands at 4 k-points): 18 s on 4 vCPUs (AMD EPYC).", "Our DFT code, r²SCAN DFPT Γ-point phonons, permittivity and Born charges with their ground state (40 atoms, 3×3×3 k-mesh): 9.3 min on 16 vCPUs (AMD EPYC).", "pydefect, finite-size charge corrections, 64 runs: 2 to 3 s each on 4 vCPUs (AMD EPYC), summing to 2.4 min.", "Its runs, timed or not, include those on the perfect crystal, and the semilocal search for the defect's structures."]}}